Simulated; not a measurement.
{"formula": "Zr2FeRh", "space_group": "P4/mmm", "property": "orbital make-up of the electronic states", "method": {"name": "r²SCAN, with Löwdin's projections of the states", "program": "our DFT code", "known_error": "In our tests on 61 crystals, our DFT code and VASP agreed within 0.05 eV on a centre and 1 point on a share nine times in ten, but another choice of orbitals often changes a share by 10 to 60% of itself, and typically moves a centre by 0.1 eV, or by 0.3 for an early metal's d and 0.7 for a metal's p."}, "notes": ["Our DFT code projects the states on free atoms' orbitals, made orthogonal by Löwdin's method, and our own script averages over energy, so counts and shares are approximate.", "A shell's centre is the mean energy of the middle 80% of its filled states, over all its element's atoms, and its marks are the means around their 10% and 90% points. Its count includes its share of the bonds, so a formally empty shell has one too.", "Energies are from the Fermi level, and states are counted down to −12 eV, or −17 for Zr 4d. A shell may have gaps between its marks, so its centre is a mean and needn't be a level. Weight in a distant band can pull a mark far out, and the centre too.", "Densities of states are of both spins, and are converged to about 5%, except beside narrow peaks and in dips. Those at the Fermi level are averaged over about 0.1 eV, so beside a steep edge they take in its tail.", "The rest of the states lies in shells that aren't named, such as most elements' outer s, or in no orbital, as between the atoms. Most metals' empty p shells aren't projected on, so their neighbours' counts and shares take in part of that weight.", "The remaining notes are on the crystal's structure and ground state.", "r²SCAN puts the magnetic metals Cr, Fe and Co too low in energy beside many of their compounds, so one that has been made can seem unstable, most of all where that element is among its competing phases.", "r²SCAN can give a metal moments that are too large, or that the real one lacks, and can choose the wrong order."], "values": {"filled_shells": {"Zr 4d": {"electrons_per_atom": 3.0, "centre_eV": -2.55, "lower_mark_eV": -4.4, "upper_mark_eV": -0.7}, "Fe 3d": {"electrons_per_atom": 6.9, "centre_eV": -1.83, "lower_mark_eV": -3.3, "upper_mark_eV": -0.6}, "Rh 4d": {"electrons_per_atom": 8.3, "centre_eV": -3.2, "lower_mark_eV": -4.4, "upper_mark_eV": -1.6}}, "states_at_the_fermi_level_per_eV_per_atom": 0.56, "mean_states_per_eV_per_atom_in_ranges_from_the_fermi_level": {"−1.5 to 0 eV": 0.89, "−0.3 to 0 eV": 0.51, "0 to 0.3 eV": 0.68, "0 to 1.5 eV": 0.92}, "shares_at_the_fermi_level_percent": {"Zr 4d": 46, "Rh 4d": 19, "Fe 3d": 18, "the rest": 17}, "states_at_the_fermi_level_per_eV_per_atom_of_its_element": {"Zr 4d": 0.52, "Fe 3d": 0.4, "Rh 4d": 0.44}}, "structure": {"cell": {"a": 3.236, "c": 6.501}, "sites": [["Zr", "2g", 0, 0, 0.2412], ["Fe", "1c", 0.5, 0.5, 0], ["Rh", "1d", 0.5, 0.5, 0.5]], "relaxed_in": "r²SCAN", "starting_structure": "a guess, made by putting other elements into a known structure and scaling its cell"}, "ground_state": {"method": "r²SCAN", "program": "our DFT code", "energy_above_hull_meV_per_atom": 45, "magnetic_order": "ferromagnetic"}, "notes_on_the_results": {"notes": ["Within 1.5 eV of the Fermi level the density of states, per eV and atom and averaged over about 0.1 eV, is highest (1.31) at the lower end of that range. Within 1.5 eV of the Fermi level it is lowest (0.51) at −0.15 eV."]}, "run_times": {"this_property": ["Our DFT code, r²SCAN single point with density of states (4 atoms, 726 k-points, 4,000-point k-mesh for the density of states, spin-polarised): 53 s on 4 vCPUs (AMD EPYC)."]}}